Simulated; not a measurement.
{"formula": "Sr2PdP2", "space_group": "C2/m", "property": "plasma frequency and Fermi velocity", "method": {"name": "r²SCAN", "program": "The DFT code and BoltzTraP2 26.3.1", "known_error": "In our tests on 28 metals, its plasma frequencies missed the measured ones by 13% in the median and were mostly too high, most of all in the magnets Fe and FeSn, at 1.7 and 2.6 times the measured."}, "notes": ["BoltzTraP2 interpolated the bands from 614 irreducible k-points. The sums over the Fermi surface are at 300 K, without spin–orbit coupling. The plasma frequency is Drude's, unscreened. All electrons are taken to have one mean free path λ, which isn't calculated. Correlations that make electrons heavier are left out."], "values": {"plasma_frequency_eV": 2.38, "rms_fermi_velocity_1e5_m_per_s": 3.72, "resistivity_times_mean_free_path_1e-16_ohm_m2": 36.4, "lowest_plasma_frequency_eV": 0.75, "highest_plasma_frequency_eV": 3.76, "resistivity_times_mean_free_path_along_best_axis_1e-16_ohm_m2": 16.0, "resistivity_times_mean_free_path_along_worst_axis_1e-16_ohm_m2": 270}, "structure": {"cell": {"a": 11.371, "b": 4.099, "c": 10.854, "beta": 109.64}, "sites": [["Sr", "4i", 0.0878, 0, 0.404], ["Sr", "4i", 0.2989, 0, 0.8559], ["Pd", "4i", 0.4292, 0, 0.1761], ["P", "4i", 0.0362, 0, 0.9165], ["P", "4i", 0.3443, 0, 0.354]], "relaxed_in": "r²SCAN", "starting_structure": "a calculated one from the Alexandria database"}, "ground_state": {"method": "r²SCAN", "program": "dft", "energy_above_hull_meV_per_atom": 44, "magnetic_order": "none"}, "notes_on_the_results": {"notes": ["The plasma frequency is 3.76 eV along b, 1.52 at 6° from a and 0.75 at 6° from the normal to the ab plane, with a root mean square of 2.38. On their own k-mesh, these sums have 0.37 states per eV and atom at the Fermi level.", "The resistivity times λ is 16.0 × 10⁻¹⁶ Ω m² along b, 60.7 at 5° from a and 270 at 5° from the normal to the ab plane, with a harmonic mean of 36.4."]}, "run_times": {"this_property": ["r²SCAN single point with band energies, 5 runs (10 atoms, 180 k-points): from 7 s (bands at 257 k-points) to 23 s (bands at 320 k-points) on 16 vCPUs (AMD EPYC), summing to 74 s.", "BoltzTraP2, band interpolation and Boltzmann transport, 3 runs (10 atoms, 4 bands): from 3 s (85 irreducible k-points) to 3 s (614 irreducible k-points) on 4 vCPUs (AMD EPYC), summing to 9 s.", "Together these used 20 vCPU-minutes."]}}